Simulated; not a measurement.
{"series": "Responses to fields and strains: ZrO2 with 2 X on cation sites and 1 anion vacancy, in a cell of 32 formula units, as a (001) film at +1% strain", "what_changes": "the element X", "about": "These values are gathered from the members' own records, and the series may have further members that aren't given here. A pair of members is compared in the methods that have both. The methods disagree on it if two put it in opposite orders, each by more than any stated margin, and it's otherwise too close to tell if one is within that margin. Signs are counted likewise. A percentage is null where the mean size is within the margin. Agreement between methods doesn't show that they're right.", "quantities": [{"quantity": "the polar phase's static permittivity normal to the film", "methods_and_checks": ["DFT, for one domain at 0 K, from structures that the learned potential PET-MAD proposed. Each functional has its own relaxations. Against measurements, the static permittivity of stress-free cells in r²SCAN+rVV10 had errors of −31 to +145% (8 values) in HfO2 and its alloys and −11 to +27% (6 values) in ZrO2 and its alloys."], "members": [{"member": "Al", "note": "In r²SCAN the polar cell lies 25% of the way from the pure phase to the tetragonal phase, so its piezoelectric constants can be far from an undistorted one's.", "r²SCAN+rVV10": 36.4, "r²SCAN": 36.1, "PBEsol": 37.3, "LDA": 39.4}, {"member": "Y", "r²SCAN+rVV10": 28.8, "r²SCAN": 29.8, "PBEsol": 29.5, "LDA": 27.6}, {"member": "La", "r²SCAN+rVV10": 29.6, "r²SCAN": 30.8, "PBEsol": 30.5, "LDA": 28.4}, {"member": "Gd", "r²SCAN+rVV10": 31.1, "r²SCAN": 31.8, "PBEsol": 31.3, "LDA": 30.7}, {"member": "Ga", "r²SCAN+rVV10": 35.4, "r²SCAN": 35.9, "PBEsol": 35.5, "LDA": 35.5}, {"member": "Sc", "r²SCAN+rVV10": 28.0, "r²SCAN": 28.9, "PBEsol": 28.8, "LDA": 26.8}], "agreement": {"margin": 0.4, "all methods": {"on_each_member's_sign": {"agree": 6, "disagree": 0}, "on_each_pair's_order": {"agree": 14, "disagree": 0, "too_close_to_tell": 1}}, "r²SCAN against r²SCAN+rVV10": {"on_each_member's_sign": {"agree": 6, "disagree": 0}, "on_each_pair's_order": {"agree": 14, "disagree": 0, "too_close_to_tell": 1}, "mean_difference": 0.667, "mean_absolute_difference_as_percent_of_the_mean_size": 2.4, "mean_absolute_difference_in_changes_between_members_as_percent_of_their_mean_size": 14.5}, "PBEsol against r²SCAN+rVV10": {"on_each_member's_sign": {"agree": 6, "disagree": 0}, "on_each_pair's_order": {"agree": 15, "disagree": 0}, "mean_difference": 0.6, "mean_absolute_difference_as_percent_of_the_mean_size": 1.9, "mean_absolute_difference_in_changes_between_members_as_percent_of_their_mean_size": 9.8}, "LDA against r²SCAN+rVV10": {"on_each_member's_sign": {"agree": 6, "disagree": 0}, "on_each_pair's_order": {"agree": 15, "disagree": 0}, "mean_difference": -0.15, "mean_absolute_difference_as_percent_of_the_mean_size": 3.8, "mean_absolute_difference_in_changes_between_members_as_percent_of_their_mean_size": 40.6}}}, {"quantity": "the polar phase's e33, in C/m²", "methods_and_checks": ["DFT, for one domain at 0 K, from structures that the learned potential PET-MAD proposed. Each functional has its own relaxations. Signs are for an axis along the polarisation, as counted from the fluorite structure. This quantity wasn't checked against measurements in HfO2 or ZrO2."], "members": [{"member": "Al", "note": "In r²SCAN the polar cell lies 25% of the way from the pure phase to the tetragonal phase, so its piezoelectric constants can be far from an undistorted one's.", "r²SCAN+rVV10": -1.41, "r²SCAN": -1.25, "PBEsol": -1.41, "LDA": -1.93}, {"member": "Y", "r²SCAN+rVV10": -1.79, "r²SCAN": -1.62, "PBEsol": -1.67, "LDA": -1.87}, {"member": "La", "r²SCAN+rVV10": -1.95, "r²SCAN": -1.8, "PBEsol": -1.84, "LDA": -2.04}, {"member": "Gd", "r²SCAN+rVV10": -1.58, "r²SCAN": -1.39, "PBEsol": -1.49, "LDA": -1.68}, {"member": "Ga", "r²SCAN+rVV10": -1.57, "r²SCAN": -1.41, "PBEsol": -1.54, "LDA": -1.69}, {"member": "Sc", "r²SCAN+rVV10": -1.74, "r²SCAN": -1.6, "PBEsol": -1.67, "LDA": -1.84}], "agreement": {"margin": 0.015, "all methods": {"on_each_member's_sign": {"agree": 6, "disagree": 0}, "on_each_pair's_order": {"agree": 9, "disagree": 4, "too_close_to_tell": 2}}, "r²SCAN against r²SCAN+rVV10": {"on_each_member's_sign": {"agree": 6, "disagree": 0}, "on_each_pair's_order": {"agree": 14, "disagree": 0, "too_close_to_tell": 1}, "mean_difference": 0.162, "mean_absolute_difference_as_percent_of_the_mean_size": 9.7, "mean_absolute_difference_in_changes_between_members_as_percent_of_their_mean_size": 8.8}, "PBEsol against r²SCAN+rVV10": {"on_each_member's_sign": {"agree": 6, "disagree": 0}, "on_each_pair's_order": {"agree": 13, "disagree": 0, "too_close_to_tell": 2}, "mean_difference": 0.07, "mean_absolute_difference_as_percent_of_the_mean_size": 4.2, "mean_absolute_difference_in_changes_between_members_as_percent_of_their_mean_size": 24.4}, "LDA against r²SCAN+rVV10": {"on_each_member's_sign": {"agree": 6, "disagree": 0}, "on_each_pair's_order": {"agree": 10, "disagree": 4, "too_close_to_tell": 1}, "mean_difference": -0.168, "mean_absolute_difference_as_percent_of_the_mean_size": 10.1, "mean_absolute_difference_in_changes_between_members_as_percent_of_their_mean_size": 65.1}}}, {"quantity": "the polar phase's d33 with its plane clamped, in pm/V", "methods_and_checks": ["DFT, for one domain at 0 K, from structures that the learned potential PET-MAD proposed. Each functional has its own relaxations. Signs are for an axis along the polarisation, as counted from the fluorite structure. This quantity wasn't checked against measurements in HfO2 or ZrO2."], "members": [{"member": "Al", "note": "In r²SCAN the polar cell lies 25% of the way from the pure phase to the tetragonal phase, so its piezoelectric constants can be far from an undistorted one's.", "r²SCAN+rVV10": -3.84, "r²SCAN": -3.38, "PBEsol": -4.07, "LDA": -6.48}, {"member": "Y", "r²SCAN+rVV10": -5.09, "r²SCAN": -4.55, "PBEsol": -4.9, "LDA": -5.32}, {"member": "La", "r²SCAN+rVV10": -5.89, "r²SCAN": -5.39, "PBEsol": -5.72, "LDA": -6.16}, {"member": "Gd", "r²SCAN+rVV10": -4.41, "r²SCAN": -3.87, "PBEsol": -4.3, "LDA": -4.67}, {"member": "Ga", "r²SCAN+rVV10": -4.33, "r²SCAN": -3.94, "PBEsol": -4.46, "LDA": -4.71}, {"member": "Sc", "r²SCAN+rVV10": -4.81, "r²SCAN": -4.4, "PBEsol": -4.78, "LDA": -5.12}], "agreement": {"margin": 0.05, "all methods": {"on_each_member's_sign": {"agree": 6, "disagree": 0}, "on_each_pair's_order": {"agree": 9, "disagree": 6}}, "r²SCAN against r²SCAN+rVV10": {"on_each_member's_sign": {"agree": 6, "disagree": 0}, "on_each_pair's_order": {"agree": 14, "disagree": 1}, "mean_difference": 0.473, "mean_absolute_difference_as_percent_of_the_mean_size": 10.0, "mean_absolute_difference_in_changes_between_members_as_percent_of_their_mean_size": 9.1}, "PBEsol against r²SCAN+rVV10": {"on_each_member's_sign": {"agree": 6, "disagree": 0}, "on_each_pair's_order": {"agree": 14, "disagree": 1}, "mean_difference": 0.0233, "mean_absolute_difference_as_percent_of_the_mean_size": 3.0, "mean_absolute_difference_in_changes_between_members_as_percent_of_their_mean_size": 23.8}, "LDA against r²SCAN+rVV10": {"on_each_member's_sign": {"agree": 6, "disagree": 0}, "on_each_pair's_order": {"agree": 9, "disagree": 5, "too_close_to_tell": 1}, "mean_difference": -0.682, "mean_absolute_difference_as_percent_of_the_mean_size": 14.4, "mean_absolute_difference_in_changes_between_members_as_percent_of_their_mean_size": 96.3}}}, {"quantity": "the tetragonal phase's static permittivity normal to the film, with its fourfold axis in the film's plane", "methods_and_checks": ["DFT, for one domain at 0 K, from structures that the learned potential PET-MAD proposed. Each functional has its own relaxations. Against measurements, the static permittivity of stress-free cells in r²SCAN+rVV10 had errors of −31 to +145% (8 values) in HfO2 and its alloys and −11 to +27% (6 values) in ZrO2 and its alloys."], "members": [{"member": "Al", "note": "In every method the tetragonal cell has distorted with the cell's own period, and only 0 to 57% of the Hf and Zr that could have eight bonds keep them. That can halve its permittivity.", "r²SCAN+rVV10": 36.9, "r²SCAN": 20.0, "LDA": 38.8}, {"member": "Y", "note": "In r²SCAN the tetragonal cell has distorted with the cell's own period, and only 23% of the Hf and Zr that could have eight bonds keep them. That can halve its permittivity. The other methods are in a less distorted form.", "r²SCAN+rVV10": 73.3, "r²SCAN": 44.0, "PBEsol": 80.5, "LDA": 58.9}, {"member": "Gd", "note": "In r²SCAN and PBEsol the tetragonal cell has distorted with the cell's own period, and only 0 to 23% of the Hf and Zr that could have eight bonds keep them. That can halve its permittivity. The other methods are in a less distorted form.", "r²SCAN+rVV10": 77.9, "r²SCAN": 43.8, "PBEsol": 22.0, "LDA": 60.3}, {"member": "Ga", "note": "In r²SCAN+rVV10, r²SCAN and PBEsol the tetragonal cell has distorted with the cell's own period, and only 0 to 72% of the Hf and Zr that could have eight bonds keep them. That can halve its permittivity. The other methods are in a less distorted form.", "r²SCAN+rVV10": 50.7, "r²SCAN": 20.5, "PBEsol": 20.8, "LDA": 52.4}, {"member": "Sc", "r²SCAN+rVV10": 79.7, "PBEsol": 116.9, "LDA": 63.3}], "agreement": {"margin": 0.6, "all methods": {"on_each_member's_sign": {"agree": 5, "disagree": 0}, "on_each_pair's_order": {"agree": 8, "disagree": 1, "too_close_to_tell": 1}}, "LDA against r²SCAN+rVV10": {"on_each_member's_sign": {"agree": 5, "disagree": 0}, "on_each_pair's_order": {"agree": 10, "disagree": 0}, "mean_difference": -8.96, "mean_absolute_difference_as_percent_of_the_mean_size": 16.3, "mean_absolute_difference_in_changes_between_members_as_percent_of_their_mean_size": 50.6}, "r²SCAN against r²SCAN+rVV10": {"on_each_member's_sign": {"agree": 4, "disagree": 0}, "on_each_pair's_order": {"agree": 4, "disagree": 0, "too_close_to_tell": 2}, "mean_difference": -27.6, "mean_absolute_difference_as_percent_of_the_mean_size": 46.3, "mean_absolute_difference_in_changes_between_members_as_percent_of_their_mean_size": 36.1}, "PBEsol against r²SCAN+rVV10": {"on_each_member's_sign": {"agree": 4, "disagree": 0}, "on_each_pair's_order": {"agree": 5, "disagree": 1}, "mean_difference": -10.4, "mean_absolute_difference_as_percent_of_the_mean_size": 46.2, "mean_absolute_difference_in_changes_between_members_as_percent_of_their_mean_size": 345.4}}}, {"quantity": "the monoclinic phase's static permittivity normal to the film, with its long axis (when stress-free) in the film's plane and its twofold axis in the film's plane", "methods_and_checks": ["DFT, for one domain at 0 K, from structures that the learned potential PET-MAD proposed. Each functional has its own relaxations. Against measurements, the static permittivity of stress-free cells in r²SCAN+rVV10 had errors of −31 to +145% (8 values) in HfO2 and its alloys and −11 to +27% (6 values) in ZrO2 and its alloys."], "members": [{"member": "Al", "r²SCAN+rVV10": 21.6, "r²SCAN": 22.0, "PBEsol": 22.6, "LDA": 21.4}, {"member": "Ga", "r²SCAN+rVV10": 21.9, "r²SCAN": 22.3, "PBEsol": 22.9, "LDA": 21.7}], "agreement": {"margin": 0.2, "all methods": {"on_each_member's_sign": {"agree": 2, "disagree": 0}, "on_each_pair's_order": {"agree": 1, "disagree": 0}}, "r²SCAN against r²SCAN+rVV10": {"on_each_member's_sign": {"agree": 2, "disagree": 0}, "on_each_pair's_order": {"agree": 1, "disagree": 0}, "mean_difference": 0.4, "mean_absolute_difference_as_percent_of_the_mean_size": 1.8, "mean_absolute_difference_in_changes_between_members_as_percent_of_their_mean_size": 0.0}, "PBEsol against r²SCAN+rVV10": {"on_each_member's_sign": {"agree": 2, "disagree": 0}, "on_each_pair's_order": {"agree": 1, "disagree": 0}, "mean_difference": 1.0, "mean_absolute_difference_as_percent_of_the_mean_size": 4.6, "mean_absolute_difference_in_changes_between_members_as_percent_of_their_mean_size": 0.0}, "LDA against r²SCAN+rVV10": {"on_each_member's_sign": {"agree": 2, "disagree": 0}, "on_each_pair's_order": {"agree": 1, "disagree": 0}, "mean_difference": -0.2, "mean_absolute_difference_as_percent_of_the_mean_size": 0.9, "mean_absolute_difference_in_changes_between_members_as_percent_of_their_mean_size": 0.0}}}, {"quantity": "the monoclinic phase's static permittivity normal to the film, with its long axis (when stress-free) along the film's normal and its twofold axis in the film's plane", "methods_and_checks": ["DFT, for one domain at 0 K, from structures that the learned potential PET-MAD proposed. Each functional has its own relaxations. Against measurements, the static permittivity of stress-free cells in r²SCAN+rVV10 had errors of −31 to +145% (8 values) in HfO2 and its alloys and −11 to +27% (6 values) in ZrO2 and its alloys."], "members": [{"member": "Y", "r²SCAN+rVV10": 16.8, "r²SCAN": 17.3, "PBEsol": 17.5, "LDA": 16.4}, {"member": "La", "r²SCAN+rVV10": 17.8, "r²SCAN": 18.3, "PBEsol": 18.4, "LDA": 17.2}, {"member": "Gd", "r²SCAN+rVV10": 16.9, "r²SCAN": 17.4, "PBEsol": 17.6, "LDA": 16.4}, {"member": "Sc", "r²SCAN+rVV10": 16.8, "r²SCAN": 17.3, "PBEsol": 17.5, "LDA": 16.4}], "agreement": {"margin": 0.2, "all methods": {"on_each_member's_sign": {"agree": 4, "disagree": 0}, "on_each_pair's_order": {"agree": 3, "disagree": 0, "too_close_to_tell": 3}}, "r²SCAN against r²SCAN+rVV10": {"on_each_member's_sign": {"agree": 4, "disagree": 0}, "on_each_pair's_order": {"agree": 3, "disagree": 0, "too_close_to_tell": 3}, "mean_difference": 0.5, "mean_absolute_difference_as_percent_of_the_mean_size": 2.9, "mean_absolute_difference_in_changes_between_members_as_percent_of_their_mean_size": 0.0}, "PBEsol against r²SCAN+rVV10": {"on_each_member's_sign": {"agree": 4, "disagree": 0}, "on_each_pair's_order": {"agree": 3, "disagree": 0, "too_close_to_tell": 3}, "mean_difference": 0.675, "mean_absolute_difference_as_percent_of_the_mean_size": 4.0, "mean_absolute_difference_in_changes_between_members_as_percent_of_their_mean_size": 9.7}, "LDA against r²SCAN+rVV10": {"on_each_member's_sign": {"agree": 4, "disagree": 0}, "on_each_pair's_order": {"agree": 3, "disagree": 0, "too_close_to_tell": 3}, "mean_difference": -0.475, "mean_absolute_difference_as_percent_of_the_mean_size": 2.8, "mean_absolute_difference_in_changes_between_members_as_percent_of_their_mean_size": 22.6}}}]}